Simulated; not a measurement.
{"formula": "Ru2Ge3", "space_group": "P-4c2", "property": "electric field gradients and quadrupole couplings", "method": {"name": "r²SCAN", "program": "dft", "known_error": "In our tests on 74 crystals, 83 quadrupole couplings of various elements lay typically 10% from the measured ones, and within 25% four times in five, though small ones can be far off."}, "notes": ["The gradients are for atoms at rest. Vzz is the tensor's principal value of largest size. A coupling is the size of eQVzz/h, for the isotope's tabulated quadrupole moment Q (Stone, IAEA, INDC(NDS)-0833, 2021). A site's number counts its element's sites in the structure's order.", "The remaining notes are on the crystal's structure and ground state.", "A real form can lie above another if it is made at high pressure or temperature. DFT can also misrank two forms, as r²SCAN puts rutile above anatase, and hcp Co above bcc.", "In an intermetallic compound, boride, carbide or silicide of a transition metal, the gap in r²SCAN can be too wide as well as too narrow."], "caution": "Some of these results are doubtful; see the notes after them.", "values": {"sites": {"Ru1": {"Vzz_1e21_V_per_m2": -7.85, "asymmetry": 0.52, "isotope": "101Ru", "quadrupole_coupling_size_MHz": 87.3, "highest_NQR_line_MHz": 25.0}, "Ru2": {"Vzz_1e21_V_per_m2": 1.28, "asymmetry": 0.0, "isotope": "101Ru", "quadrupole_coupling_size_MHz": 14.2, "highest_NQR_line_MHz": 4.26}, "Ru3": {"Vzz_1e21_V_per_m2": 4.45, "asymmetry": 0.03, "isotope": "101Ru", "quadrupole_coupling_size_MHz": 49.5, "highest_NQR_line_MHz": 14.9}, "Ge1": {"Vzz_1e21_V_per_m2": -15.5, "asymmetry": 0.41, "Vzz_axis": "at 15° to its shortest bond (to Ru)", "isotope": "73Ge", "quadrupole_coupling_size_MHz": 73.5, "highest_NQR_line_MHz": 12.1}, "Ge2": {"Vzz_1e21_V_per_m2": 20.0, "asymmetry": 0.9, "Vzz_axis": "at 89° to its shortest bond (to Ru)", "isotope": "73Ge", "quadrupole_coupling_size_MHz": 95.0, "highest_NQR_line_MHz": 14.8}}}, "structure": {"cell": {"a": 5.736, "c": 9.278}, "sites": [["Ru", "2a", 0, 0, 0.25], ["Ru", "2d", 0.5, 0.5, 0], ["Ru", "4i", 0, 0.5, 0.1233], ["Ge", "4e", 0.3265, 0.3265, 0.25], ["Ge", "8j", 0.1517, 0.2823, 0.9143]], "relaxed_in": "r²SCAN", "starting_structure": "a calculated one from the Materials Project"}, "ground_state": {"method": "r²SCAN", "program": "dft", "energy_above_hull_meV_per_atom": 6, "magnetic_order": "none"}, "notes_on_the_results": {"notes": ["By Löwdin's projections, Ge1's p orbital along the axis of Vzz holds 1.00 electrons, and the two across it 0.82 each on average; Ge2's p orbital along the axis of Vzz holds 0.69 electrons, and the two across it 0.93 each on average. These counts move charge from anions to cations, so they compare only between sites with like neighbours, and to about 0.03 electron. They can explain a change of tens of percent in a gradient, but no smaller one.", "Where the asymmetry is near 1, Vzz's sign and axis say little.", "The remaining notes are on the crystal's structure and ground state.", "The crystal lies 6 meV per atom above another structure of this formula, one from the Materials Project in space group Pbcn."]}, "run_times": {"this_property": ["r²SCAN single point with electric field gradients (20 atoms, 128 k-points): 39 s on 4 vCPUs (Intel Xeon).", "r²SCAN single point (20 atoms, 128 k-points): 32 s on 4 vCPUs (AMD EPYC).", "Together these used 4.7 vCPU-minutes."]}}